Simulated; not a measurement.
{"formula": "RbSc(SeO3)2", "space_group": "P6_3mc", "property": "an insulator's gap by self-consistent GW, the same whatever the starting functional", "method": {"name": "QSGW, starting from the crystal as relaxed in r²SCAN", "program": "VASP 6.6.1; our DFT code", "as_run": ["QSGW, by VASP on top of our DFT code's G₀W₀, on the structure that r²SCAN relaxed in our DFT code, without spin–orbit coupling or phonons. Starting from HSE06, the levels and orbitals are iterated in both G and the screening."], "by_quantity": ["band gap, least direct gap: QSGW"], "in_general": "Quasiparticle self-consistent GW iterates the levels and orbitals until they reproduce themselves, so it doesn't depend on the starting functional. Its screening lacks the attraction between electrons and holes and is too weak, so its gaps were 0.55 eV wider than measured ones on average over 154 crystals (Großmann and colleagues, 2025). Spin–orbit coupling and phonons, which both narrow gaps, are left out. Our DFT code calculates the first step and VASP the further cycles. Our own scripts extrapolate the first step in plane waves and k-points, add the cycles' change, corrected for their coarse mesh, and interpolate onto denser bands."}, "notes": ["QSGW, by VASP on top of our DFT code's G₀W₀, on the structure that r²SCAN relaxed in our DFT code, without spin–orbit coupling or phonons. Starting from HSE06, the levels and orbitals are iterated in both G and the screening."], "structure": {"cell": {"a": 5.622, "c": 12.263}, "sites": [["Rb", "2b", "1/3", "2/3", 0], ["Sc", "2b", "1/3", "2/3", 0.3092], ["Se", "2a", 0, 0, 0.3441], ["Se", "2b", "1/3", "2/3", 0.6527], ["O", "6c", 0.1559, 0.8441, 0.4084], ["O", "6c", 0.4904, 0.5096, 0.7119]], "relaxed_in": "r²SCAN", "starting_structure": "a measured one from the Crystallography Open Database"}, "values": {"band_gap_by_QSGW_in_eV": 8.59, "least_direct_gap_by_QSGW_in_eV": 8.71}, "notes_on_the_results": {"notes": ["Band gap by QSGW: 8.59 eV, indirect, from Γ to M. The least direct gap is 8.71 eV, at Γ. In r²SCAN the conduction-band bottom lies elsewhere, at Γ.", "Between the two edge states HSE06 gives a gap of 5.94 eV, one step of GW from it gives 7.77 and QSGW gives 8.59."], "on_the_method": {"caveats": ["The numerical error is about ±0.13 eV, its largest part from the first step's extrapolations."], "uncertainty_of_the_calculation": {"band gap": "0.13 eV"}}}, "run_times": {"this_calculation": ["Our DFT code, G₀W₀@HSE06 quasiparticle energies with their ground state (20 atoms, 9 k-points, 850 bands, 100 eV screening cutoff): 3.0 min on 4 vCPUs (Intel Xeon).", "Our DFT code, G₀W₀@HSE06 quasiparticle energies with their ground state (20 atoms, 18 k-points, 850 bands, 100 eV screening cutoff): 2.4 min on 16 vCPUs (Intel Xeon).", "Our DFT code, G₀W₀@r²SCAN quasiparticle energies with their ground state, 2 runs (20 atoms, 4 k-points): 24 s (850 bands, 100 eV screening cutoff) and 50 s (908 bands, 105 eV screening cutoff) on 4 vCPUs (Intel Xeon).", "Our DFT code, G₀W₀@r²SCAN quasiparticle energies with their ground state, 2 runs (20 atoms, 4 k-points): 57 s (1,703 bands, 165 eV screening cutoff) and 1.7 min (3,283 bands, 260 eV screening cutoff) on 16 vCPUs.", "Our DFT code, r²SCAN single point with band energies (20 atoms, 32 k-points, bands at 4 k-points): 17 s on 4 vCPUs (Intel Xeon)."]}}